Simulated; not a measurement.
{"formula": "C6H3KN2O4", "space_group": "Cc", "property": "Seebeck coefficient against doping and temperature", "of": {"carriers": "electrons"}, "method": {"name": "Boltzmann equation at a constant relaxation time, on r²SCAN's bands with spin–orbit coupling and without rVV10", "program": "The DFT code and BoltzTraP2 26.3.1", "known_error": "In our only tests with gaps over 1 eV in r²SCAN, on three oxides and TiCoSb, whose gaps reach 2.2 eV, it fell short of all 14 measured coefficients, typically by a third. Our checks add no k-points between the lines that a note describes, so a value can occasionally be off by several times what they show, above all where many bands cross near an edge, as in a supercell."}, "notes": ["Each mass is that of one parabolic band with as many electrons and the same conductivity or Seebeck coefficient.", "While one sign of carrier conducts, the coefficient depends on how the relaxation time changes with energy, and not on its length. The second set of values has scattering in proportion to the density of states, which in doped crystals missed measurements by more, nearly always falling short, and sometimes had the wrong sign.", "The highest power factor is sought among the dopings of 10¹⁷ to 10²¹ per cm³ that give the coefficient the carriers' own sign, and leave the Fermi level within 0.5 eV of the gap.", "Doping only moves the Fermi level in the static crystal's bands, which is crude at 10²¹ per cm³. Phonon drag and polarons are left out, and whether the crystal can be so doped or so heated isn't calculated.", "The remaining notes are on the crystal's structure and ground state.", "The gap in r²SCAN+rVV10 is typically 20 to 30% too narrow, by our tests."], "caution": "Some of these results are doubtful; see the notes after them.", "values": {"net_doping_per_cm3": [1e+18, 1e+19, 1e+20, 1e+21], "seebeck_coefficient_microvolt_per_K": {"300 K": [-632, -434, -242, -81], "600 K": [-712, -513, -316, -127], "900 K": [-746, -547, -349, -152]}, "seebeck_coefficient_with_scattering_by_density_of_states_microvolt_per_K": {"300 K": [-574, -376, -188, -62], "600 K": [-678, -480, -286, -122], "900 K": [-734, -536, -339, -157]}, "seebeck_coefficient_by_axis_microvolt_per_K": {"best conducting": {"300 K": [-639, -441, -249, -88], "600 K": [-721, -523, -326, -136], "900 K": [-755, -557, -359, -161]}, "second": {"300 K": [-624, -426, -232, -60], "600 K": [-686, -488, -290, -88], "900 K": [-710, -511, -312, -106]}, "third": {"300 K": [-574, -376, -179, 7], "600 K": [-631, -432, -233, -30], "900 K": [-662, -463, -264, -58]}}, "conductivity_over_relaxation_time_1e18_per_ohm_m_s": {"300 K": [0.012, 0.12, 1.2, 10], "600 K": [0.011, 0.11, 1.0, 9.3], "900 K": [0.0094, 0.094, 0.93, 8.5]}, "conductivity_over_relaxation_time_by_axis_1e18_per_ohm_m_s": {"best conducting": {"300 K": [0.027, 0.27, 2.7, 25], "600 K": [0.025, 0.25, 2.5, 23], "900 K": [0.023, 0.23, 2.3, 22]}, "second": {"300 K": [0.0078, 0.078, 0.75, 5.6], "600 K": [0.0058, 0.058, 0.57, 4.3], "900 K": [0.0045, 0.044, 0.43, 3.4]}, "third": {"300 K": [0.0024, 0.024, 0.21, 0.67], "600 K": [0.0011, 0.011, 0.11, 0.5], "900 K": [0.00069, 0.0068, 0.065, 0.37]}}, "fermi_level_above_the_conduction_band_bottom_eV": {"300 K": [-0.12, -0.06, 0.0, 0.11], "600 K": [-0.31, -0.19, -0.07, 0.09], "900 K": [-0.51, -0.33, -0.15, 0.06]}, "conductivity_mass_in_electron_masses": {"300 K": [2.3, 2.3, 2.3, 2.7], "600 K": [2.7, 2.7, 2.7, 3.0], "900 K": [3.0, 3.0, 3.0, 3.3]}, "seebeck_mass_in_electron_masses": {"300 K": [2.9, 2.9, 2.9, 2.8], "600 K": [2.7, 2.7, 2.7, 2.4], "900 K": [2.4, 2.4, 2.3, 2.1]}, "highest_power_factor_over_relaxation_time_1e10_W_per_m_K2_s": {"300 K": 8.8, "600 K": 16, "900 K": 20}, "doping_at_that_power_factor_per_cm3": {"300 K": 3e+20, "600 K": 6e+20, "900 K": 7e+20}, "seebeck_coefficient_at_that_power_factor_microvolt_per_K": {"300 K": -150, "600 K": -173, "900 K": -185}, "gap_of_these_bands_eV": 2.66}, "structure": {"cell": {"a": 4.207, "b": 12.348, "c": 13.736, "beta": 91.99}, "sites": [["K", "4a", 0, -0.0004, 0], ["C", "4a", -0.0008, 0.4406, 0.7489], ["C", "4a", 0.0984, 0.2716, 0.1069], ["C", "4a", 0.1803, 0.2838, 0.8161], ["C", "4a", 0.3156, 0.216, 0.1814], ["C", "4a", 0.3964, 0.2276, 0.8904], ["C", "4a", 0.4977, 0.2753, 0.2488], ["O", "4a", 0.0656, 0.2064, 0.4429], ["O", "4a", 0.0902, 0.3714, 0.1021], ["O", "4a", 0.4045, 0.128, 0.8956], ["O", "4a", 0.4308, 0.2942, 0.5544], ["N", "4a", 0.1784, 0.3919, 0.8177], ["N", "4a", 0.3193, 0.1078, 0.1801], ["H", "4a", -0.0001, 0.4718, 0.2488], ["H", "4a", 0.244, 0.2497, 0.4975], ["H", "4a", 0.4973, 0.363, 0.2487]], "relaxed_in": "r²SCAN+rVV10", "starting_structure": "a measured one from the Crystallography Open Database"}, "ground_state": {"method": "r²SCAN+rVV10", "program": "dft", "energy_above_hull_meV_per_atom": 185, "magnetic_order": "none"}, "notes_on_the_results": {"notes": ["The bands have a gap of 2.66 eV, against a gap of 2.66 eV without spin–orbit coupling.", "The sums count the calculated bands' states within 1.2 eV of the band edges, with BoltzTraP2's limit on the Fermi function's argument (fd._FD_XMAX) set to 60. For the second set, our script finds the mean squared velocity at each energy in bins of 0.005 meV, on up to eight randomly shifted k-meshes.", "BoltzTraP2 interpolated the bands from 682 k-points that symmetry leaves distinct, and misses further points near the edges by about 1 meV. The crystal's lattice planes lie up to 13.7 Å apart, so each k-point near a band edge was put on a line of 16 across the zone, at right angles to those planes. As a check, the sums were repeated with lines of half as many, and with a Fourier series that is smoother from one line to the next, each time with other random shifts. That changes the given tables of Seebeck coefficients and conductivities by 5% or less, with a coefficient's size taken as at least 86 μV/K and at most 500.", "The values without an axis are for grains of all orientations side by side. In so low a symmetry the axes are the conductivity's principal ones, which are found anew at each doping and temperature. It can conduct under 5% as well along the third as it does at best, so the coefficient there is of little use."]}, "run_times": {"this_property": ["r²SCAN single point (32 atoms, 24 k-points): 18 s on 4 vCPUs (AMD EPYC).", "r²SCAN single point (32 atoms, 108 k-points): 16 s on 16 vCPUs (AMD EPYC).", "r²SCAN single point with band energies, 2 runs (32 atoms, 24 k-points): 13 s (bands at 30 k-points) and 18 s (bands at 64 k-points) on 16 vCPUs (AMD EPYC).", "r²SCAN+SOC single point with band energies, 3 runs (32 atoms, 24 k-points): from 28 s (bands at 12 k-points) to 87 s (bands at 107 k-points) on 16 vCPUs (AMD EPYC), summing to 2.5 min.", "r²SCAN+SOC single point with band energies, 3 runs (32 atoms, 24 k-points): from 4.6 min (bands at 187 k-points) to 6.9 min (bands at 188 k-points) on 16 vCPUs (Intel Xeon), summing to 18 min.", "BoltzTraP2, band interpolation and Boltzmann transport, 3 runs (32 atoms, 30 bands): from 35 s (343 irreducible k-points) to 59 s (682 irreducible k-points) on 4 vCPUs (AMD EPYC), summing to 2.5 min.", "Together these used 5.9 vCPU-hours."]}}